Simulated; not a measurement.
{"formula": "CuN3", "space_group": "I4_1/amd", "property": "the gap and the moments in a hybrid functional", "method": {"name": "a hybrid functional, starting from the crystal as relaxed in r²SCAN", "program": "dft", "settings": {"hybrid": "B3LYP"}, "run_in": "B3LYP", "as_run": ["The DFT code calculated the crystal as relaxed in r²SCAN, with no atom moved, in B3LYP, which has 20% exact exchange at every range, with parameters fitted to molecules."], "in_general": "Bands and any moments are made self-consistent in the hybrid from the ground state's magnetic order, with atoms held and without spin–orbit coupling. The less a crystal screens, the more exact exchange it needs. In our tests against 125 nonmagnetic solids' measured gaps, HSE06 was mostly nearer where PBE0 gave under 5 eV, which averaged 0.5 too wide. PBE0 was nearer above. Beyond 6.5 eV both fell short. The DFT code gives the levels and the moments, and our own scripts find the band edges among them."}, "notes": ["The DFT code calculated the crystal as relaxed in r²SCAN, with no atom moved, in B3LYP, which has 20% exact exchange at every range, with parameters fitted to molecules."], "values": {"band_gap_by_B3LYP_in_eV": 2.73}, "structure": {"origin_choice": 2, "cell": {"a": 8.355, "c": 5.779}, "sites": [["Cu", "8c", 0, 0, 0], ["N", "8d", 0, 0, 0.5], ["N", "16h", 0, 0.0562, 0.6864]], "relaxed_in": "r²SCAN", "starting_structure": "a measured one from the Crystallography Open Database"}, "notes_on_the_results": {"notes": ["Band gap (B3LYP): 2.73 eV, direct, at Γ. r²SCAN's own gap is 1.38 eV, and direct."]}, "run_times": {"this_calculation": ["B3LYP single point with band energies (16 atoms, 5×5×5 k-mesh, bands at 3 k-points): 79 s on 16 vCPUs (AMD EPYC)."]}}